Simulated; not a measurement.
{"molecule": "V(O)Me2", "what": "The cross section and rate for the ionisation of dimethyloxovanadium by electrons, with its polarisability, in the gas", "formula": "C2H6OV", "ligands": {"Me": "methyl"}, "about": "Each species is calculated as one molecule in vacuum, in its lowest form found. Molecules are chosen to fill series, and some have never been made.", "series": ["The ions of M(O)Me2, in the gas", "The ions of V(O)X2, in the gas", "The ions of V(O)Meₙ, in the gas"], "method": {"structure": "The lowest form found of the neutral, a doublet, from starts that the learned potential OrbMol-v2 proposed. It was relaxed in ωB97X-D3(BJ), in PySCF.", "cross_section": "The binary-encounter-Bethe (BEB) model of Kim and Rudd (Phys. Rev. A 50, 3954), a formula with no fitted constant, on the binding and kinetic energies of Hartree–Fock orbitals from PySCF 2.15.1. Those are in def2-TZVP. The level with the largest share (37%) of the orbital that ωB97X-D3(BJ)'s ion lacks is moved to ωB97M-V's vertical ionisation energy, as is any that lies above that, and the others keep Hartree–Fock's energies, which are often too deep. The rates depend strongly on those levels, so they're rougher than the peak. It's the total over all the ions that a collision gives, but leaves out excitation followed by autoionisation. Orbitals of like energies are listed together. Atoms beyond Ne have that basis uncontracted, and SBKJC core potentials, after Huo and Kim (Chem. Phys. Lett. 319, 576). Ionisation from those cores is left out.", "on_G₀W₀'s_levels": "The same sum, on ωB97X-D3(BJ)'s orbitals in that basis, with their binding energies from PySCF's G₀W₀ (density-fitted, by analytic continuation), and with no level moved. Each estimates a band of the photoelectron spectrum, without spin–orbit coupling, though beyond about 20 eV a real band often breaks up into satellites. Levels that DFT puts deeper than 40 eV only keep DFT's energies, and are marked so. A level's make-up is Löwdin's, in the free atoms' orbitals. Each spin has levels of its own, which only roughly stand for the ion's multiplets.", "dipole_and_polarisability": "ωB97M-V without its VV10 term, in PySCF, with all electrons in x2c-TZVPPall and diffuse functions. The polarisability is the electronic part alone, from the dipole in small static fields."}, "checks_against_measurements": ["On 1 measured peak cross section of a transition metal's compound, BEB on Hartree–Fock's levels is off by 0.30 Å² (2.0%), but that is too few to judge. BEB on G₀W₀'s levels is off by 9.7%.", "The rates, and the cross sections away from the peak, aren't checked.", "On 23 measured first photoelectron bands of transition metals' compounds (mostly closed shells), G₀W₀ is off by a mean of 0.25 eV (2.6%) and at most 0.7 eV, which passes the limit of 5% that was set beforehand. Their deeper levels aren't checked.", "On 16 measured polarisabilities (of hydrides, halides, three metallocenes and OsO4), ωB97M-V is off by a mean of 0.31 Å³ (3.6%), which passes the limit of 6% that was set beforehand, as do its trends. It had no case like this one, so this counts as unchecked."], "vertical_ionisation_energy_eV": {"ωB97M-V": 8.55, "PBE0-D3(BJ)": 8.48, "r²SCAN-D4": 8.21, "B2GP-PLYP-D3(BJ)": 7.96, "CCSD(T)": 8.21}, "Hartree–Fock_orbitals_[binding_eV,kinetic_eV,electrons]": [[10.6, 33.6, 1], [10.8, 47.8, 1], [11.0, 41.9, 1], [11.6, 32.6, 1], [12.8, 62.9, 1], [13.1, 59.4, 1], [13.6, 81.7, 1], [13.9, 51.8, 1], [14.2, 55.7, 2], [14.7, 26.2, 2], [14.9, 39.3, 1], [14.9, 50.8, 1], [15.0, 30.9, 2], [15.1, 35.2, 1], [15.3, 41.6, 1], [16.0, 91.6, 1, "moved to the ionisation energy"], [24.9, 33.6, 4], [32.1, 84.2, 1], [33.8, 87.4, 1], [55.4, 75.1, 2], [57.4, 72.7, 1], [59.7, 74.8, 3], [89.0, 41.2, 1], [92.1, 41.3, 1], [304.6, 435.9, 4], [559.2, 794.6, 2]], "BEB_cross_section_Å²": {"10 eV": 0.0649, "12 eV": 0.349, "15 eV": 1.24, "20 eV": 3.73, "30 eV": 7.14, "50 eV": 10.1, "70 eV": 10.8, "100 eV": 10.8, "200 eV": 8.86, "500 eV": 5.37, "1000 eV": 3.3}, "its_peak": {"eV": 80, "Å²": 10.9}, "BEB_rate_coefficient_for_Maxwellian_electrons_m³_per_s": {"kT = 2 eV": {"value": 2.2e-16, "with_the_methods'_highest_and_lowest_ionisation_energies": [2.2e-16, 2.6e-16]}, "kT = 3 eV": {"value": 1.9e-15, "with_the_methods'_highest_and_lowest_ionisation_energies": [1.9e-15, 2e-15]}, "kT = 5 eV": {"value": 1.3e-14, "with_the_methods'_highest_and_lowest_ionisation_energies": [1.3e-14, 1.4e-14]}, "kT = 10 eV": {"value": 7.1e-14, "with_the_methods'_highest_and_lowest_ionisation_energies": [7.1e-14, 7.3e-14]}}, "on_G₀W₀'s_levels": {"G₀W₀_levels_[binding_eV,kinetic_eV,electrons,make-up]": [[8.9, 80.0, 1, "51% V 3d, 25% C 2p"], [9.9, 51.7, 2, "62% C 2p, 22% V 3d"], [10.4, 35.1, 1, "72% C 2p"], [10.5, 65.3, 1, "48% C 2p, 35% V 3d"], [12.3, 63.9, 4, "63% O 2p, 20% V 3d"], [12.5, 80.3, 2, "66% O 2p, 24% V 3d"], [13.9, 27.0, 3, "57% C 2p, 37% H 1s"], [14.1, 30.7, 5, "52% C 2p, 32% H 1s"], [21.7, 34.5, 4, "52% C 2s, 42% H 1s"], [27.6, 87.6, 2, "84% O 2s"], [48.5, 74.2, 2, "98% V 3p", "DFT's"], [50.1, 73.5, 4, "97% V 3p", "DFT's"], [77.1, 40.7, 2, "96% V 3s", "DFT's"], [278.8, 435.5, 4, "99% C 1s", "DFT's"], [523.0, 793.8, 2, "100% O 1s", "DFT's"]], "BEB_cross_section_Å²": {"10 eV": 0.0538, "12 eV": 0.495, "15 eV": 1.82, "20 eV": 4.58, "30 eV": 8.34, "50 eV": 11.4, "70 eV": 12.2, "100 eV": 12.0, "200 eV": 9.83, "500 eV": 5.93, "1000 eV": 3.64}, "its_peak": {"eV": 78, "Å²": 12.2}, "BEB_rate_coefficient_for_Maxwellian_electrons_m³_per_s": {"kT = 2 eV": 3e-16, "kT = 3 eV": 2.5e-15, "kT = 5 eV": 1.6e-14, "kT = 10 eV": 8.4e-14}, "agreement": "Its first level, at 8.93 eV, is 4% above ωB97M-V's vertical ionisation energy. Its peak is 12% above that on Hartree–Fock's levels, and its rate at kT = 3 eV is 30% above theirs."}, "in_ωB97M-V": {"dipole_moment_D": 3.07, "mean_polarisability_Å³": 10.1}, "atoms_in_ωB97X-D3(BJ)_Å": "V 0.000 0.000 0.000; O 0.887 -1.028 -0.763; C -1.855 -0.747 0.353; H -1.880 -1.835 0.414; H -2.282 -0.321 1.267; H -2.482 -0.440 -0.499; C 0.908 0.640 1.700; H 1.469 1.550 1.430; H 0.169 0.904 2.463; H 1.615 -0.080 2.112", "run_times": ["ωB97X-D3(BJ) relaxations of a neutral species, with its vibrations, and its single points in four functionals and with spin–orbit coupling, and its ions at that structure, its Hartree–Fock orbitals and its dipole in small fields, in PySCF (10 atoms): 749 s on 4 vCPUs (AMD EPYC).", "ωB97X-D3(BJ) single points of a neutral and its cation, with the neutral's Hartree–Fock orbitals and G0W0 levels, in PySCF (10 atoms): 107 s on 4 vCPUs (AMD EPYC)."]}